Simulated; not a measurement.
{"fragment": "CH3OH", "formula": "CH4O", "covered_by": "CO*, 10 in the cell, or 9.1 a nm²", "face": "Ir(211)", "about": "Part of a network of reactions for the thermal atomic layer deposition of Ir on itself. The slab was cut from the crystal at rev-vdW-DF2's lattice (a = 3.859 Å), and is 8.5 Å thick, with its lowest 50% of atoms held. It has (111) terraces three atoms wide, between (100) steps. In rev-vdW-DF2's tests of this slab with Cl, CO and an adatom, a finer k-mesh than the energies' moved an energy of adsorption by up to 0.008 eV (0.4%), a wider cell (where the site was the same) by 0.009 eV (0.5%), and more held layers by 0.02 eV (1.2%), where the percentages are of those energies' mean size.", "method": "Plane-wave PAW DFT in our DFT code. rev-vdW-DF2 made the structures and vibrations, from starts that learned potentials proposed, and r²SCAN+rVV10, optB88-vdW and RPBE are single points on those structures. optB88-vdW is close kin to rev-vdW-DF2, so their agreement shows little. RPBE has no dispersion, so it binds large fragments too weakly, to the slab and to each other. A star marks what is adsorbed. Energies are electronic, with no zero-point energy unless they say so. PET-MAD ran with D3 dispersion. The slab is Ir72, with its lowest 36 atoms held, in a cell of 1.09 nm² by 25 Å, with a dipole correction. Its k-mesh is 2×2 shifted for structures and 3×3 shifted for energies, which are extrapolated from a Gaussian smearing of 0.2 eV. Each energy had a search for lower electronic states. rev-vdW-DF2's also tested for a magnet, and the other methods have spin only where it found one. In a bond or a structure the slab's atoms are marked (s) and the layer's (l), and z is from the slab's highest atom under the layer alone. Atoms count as bonded within 1.22 times the sum of their covalent radii plus 0.1 Å, and hollows of different stacking aren't told apart. Wavenumbers are with the slab held still, so by the reduced mass the stretch of a bond to one of its atoms is too low, by up to about half where that atom is much the lighter. The layer is held still too, so the stretch of a heavy atom's bond to one of its light atoms can be several times too low. The layer's copies are spectators, and whatever the equation names is added to them. Every structure has that same count, which stay whole on the slab but are arranged anew, and its energy is taken against the layer alone, as its own search arranged it, which needn't be the lowest way. What is added can squeeze the spectators into the rest of a small cell, which can cost more than on a wide face at this coverage. Only a metal atom that is added, bare or in a complex, may bond to spectators, and not if one of its ligands is their like. Any other bond to one counts as another species, and so as another step. Whether such a layer would form, or last at a process's temperature, isn't tested here.", "the_layer_alone_in_rev-vdW-DF2": {"copies_by_their_bonds": {"C to 1 Ir": 10}}, "known_errors": ["Against 9 binding energies of H, O and small molecules on Ru, Rh and Ir, derived from measurements, the mean absolute error was 0.33 eV (29% of the mean size) in rev-vdW-DF2, 0.49 (43%) in r²SCAN+rVV10, 0.33 (29%) in optB88-vdW and 0.29 (25%) in RPBE. In rev-vdW-DF2, all of them were too strong. RPBE's error is mostly that of NH₃ and two alkanes, which it binds too weakly or not at all. In rev-vdW-DF2, 7 differences between them of over 0.2 eV (0.61 on average) were 25% off, and 100% had the right sign. So rev-vdW-DF2 missed our pass mark (0.2 eV and 25%, with differences under 50% off and 85% right in sign). Trends between faces are barely tested. No measured case had a halogen, a precursor or a large ligand, or was on Mo or a compound.", "That check is of clean faces. Among spectators only two values were checked, water's binding among O on Ru and CO's barrier to burning among O on Rh (with 0.44 of a layer, against the measured 0.5), and the mean absolute error was 0.18 eV (20% of the mean size) in rev-vdW-DF2, 0.33 (37%) in r²SCAN+rVV10, 0.18 (21%) in optB88-vdW and 0.27 (30%) in RPBE. These are too few for a pass.", "A lower arrangement may exist. A fragment that is no step's reactant has seldom had such a start.", "Of 161 random states and tops on covered faces, a search twice as long from another seed found one lower by over 0.1 eV for 29 (18%), by 1.12 eV at most, and only a higher one for 25. It found one for 1 of the 2 that had none.", "In 14 random cases with no spin in the narrower cells, VASP's r²SCAN+rVV10 gave the saddles' heights over their two ends within 0.008 eV of this program's on average (1.0% of their mean size), and 0.04 eV at worst."], "search": "The learned potential PET-MAD relaxed 68 starts, and then 32 changes to the lowest. Another learned potential relaxed the lowest again. DFT relaxed 5 of the proposed structures.", "reaction": "CH3OH(g) → CH3OH*", "its_energy_eV": {"covered": {"rev-vdW-DF2": -0.63, "r²SCAN+rVV10": -0.86, "optB88-vdW": -0.68, "RPBE": 0.52, "range": "1.38 eV, 205% of their mean size (0.23 eV without RPBE)", "signs": "differ, but only by RPBE's"}, "clean": {"rev-vdW-DF2": -0.92, "r²SCAN+rVV10": -1.11, "optB88-vdW": -0.93, "RPBE": -0.27}}, "rise_from_the_clean_face_eV": {"rev-vdW-DF2": 0.29, "r²SCAN+rVV10": 0.25, "optB88-vdW": 0.25, "RPBE": 0.79, "range": "0.54 eV, 137% of their mean size (0.04 eV without RPBE)", "signs": "agree"}, "in_rev-vdW-DF2": {"bonded": "O to 1 Ir", "bonded_on_the_clean_face": "O to 1 Ir", "bonds_to_the_slab_Å": {"O5–Ir(s)": [2.27]}, "own_bonds_Å": {"C1–H2": 1.09, "C1–H3": 1.1, "C1–H4": 1.1, "C1–O5": 1.45, "O5–H6": 0.99}, "bader_charge_e": 0.1, "bader_charges_e": {"C1": 0.43, "H2": 0.06, "H3": 0.06, "H4": 0.03, "O5": -1.03, "H6": 0.56}, "work_function_eV": {"the_layer_alone": 6.43, "with_it": 6.14}, "wavenumbers_cm-1": "58 108 139 173 195 286 606 945 1061 1112 1316 1401 1423 1425 2911 3009 3077 3310", "to_the_nearest_spectators_Å": ["H6–C(l) 2.74", "H2–C(l) 2.76", "H4–O(l) 2.79"], "structure_Å": "C1 0.00 0.00 2.27; H2 0.81 0.59 2.72; H3 -0.46 -0.64 3.03; H4 -0.76 0.67 1.83; O5 0.59 -0.85 1.26; H6 -0.11 -1.47 0.93; Ir(s) 1.32 -0.13 -0.77; C(l) -0.03 -4.07 1.80; C(l) 2.10 2.83 1.77; O(l) -3.00 2.29 2.22"}, "run_times": ["a search for a fragment's layers with the learned potential PET-MAD (116 atoms): 2,679 s on 16 vCPUs (AMD EPYC).", "anneals by molecular dynamics, and relaxations with a learned potential, and not DFT (92 atoms): 145 s on one shared H100.", "relaxations with a learned potential, and not DFT, 2 runs (92 to 98 atoms): 2 s each on one shared H100.", "rev-vdW-DF2 relaxation of a slab in our DFT code, 10 runs (92 to 98 atoms): 121 to 963 s each on 16 vCPUs (AMD EPYC, Intel Xeon).", "rev-vdW-DF2 single point on a slab in our DFT code, with a search for lower electronic states, 3 runs (92 to 98 atoms): 45 to 515 s each on 16 vCPUs (AMD EPYC, Intel Xeon).", "a search for a fragment's poses with the learned potential PET-MAD (78 atoms): 302 s on 16 vCPUs (Intel Xeon).", "a search for a fragment's poses among spectators with the learned potential PET-MAD (98 atoms): 337 s on 16 vCPUs (Intel Xeon).", "r²SCAN+rVV10 single point on a slab in our DFT code, with a search for lower electronic states, 2 runs (92 to 98 atoms): 243 to 374 s each on 16 vCPUs (AMD EPYC, Intel Xeon).", "optB88-vdW single point on a slab in our DFT code, with a search for lower electronic states, 2 runs (92 to 98 atoms): 72 to 140 s each on 16 vCPUs (AMD EPYC, Intel Xeon).", "RPBE single point on a slab in our DFT code, with a search for lower electronic states, 2 runs (92 to 98 atoms): 49 to 74 s each on 16 vCPUs (AMD EPYC).", "rev-vdW-DF2 force constants of an adsorbate by finite differences in our DFT code (98 atoms): 657 s on 16 vCPUs (AMD EPYC)."]}